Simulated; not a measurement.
{"formula": "InCrF3", "space_group": "C2/m", "property": "band gap", "method": {"name": "HSE06, without phonons or spin–orbit coupling", "program": "dft", "known_error": "In our tests on 44 magnetic insulators of 3d metals, HSE06 missed the measured gap, mostly an edge of absorption, by 0.7 eV on average, and was usually too wide."}, "notes": ["Whether the gap is direct is judged in the zone of the magnetic cell, which is twice as large as the crystal's primitive cell and folds its bands.", "HSE06 with spin–orbit coupling isn't set up here for magnets.", "Spin–orbit coupling, which is left out, may change this gap.", "The remaining notes are on the crystal's structure and ground state.", "r²SCAN+U+rVV10 can choose the wrong magnetic order, or give one to a crystal that really has none."], "caution": "The crystal's structure or ground state is in some doubt; see the notes after the results.", "structure": {"cell": {"a": 15.619, "b": 3.161, "c": 7.509, "beta": 124.18}, "sites": [["In", "4i", 0.1348, 0, 0.3448], ["Cr", "4i", 0.3761, 0, 0.1806], ["F", "4i", 0.0578, 0, 0.8713], ["F", "4i", 0.2041, 0, 0.8146], ["F", "4i", 0.4264, 0, 0.5341]], "relaxed_in": "r²SCAN+U+rVV10 (U = 1 eV on Cr)", "starting_structure": "a calculated one from the Alexandria database"}, "values": {"band_gap_eV": 1.52, "gap_type": "indirect", "least_direct_gap_eV": 1.6, "band_gap_with_spin_orbit_eV": null, "sizes_of_the_largest_moments_within_atomic_spheres_μB": {"Cr": 3.19}}, "ground_state": {"method": "r²SCAN+U+rVV10", "program": "dft", "energy_above_hull_meV_per_atom": 174, "band_gap_eV": 1.21, "magnetic_order": "antiferromagnetic"}, "notes_on_the_results": {"notes": ["The remaining notes are on the crystal's structure and ground state.", "The crystal's relaxation moved far from the starting structure."]}, "run_times": {"this_property": ["HSE06 single point with band energies, 2 runs (20 atoms, 40 k-points, bands at 9 k-points, spin-polarised): 43 to 74 s each on 16 vCPUs (AMD EPYC).", "PBEsol+U single point, 2 runs (20 atoms, 12 k-points, spin-polarised): 8 to 9 s each on 4 vCPUs (AMD EPYC).", "PBEsol+U search for the lowest filling of the orbitals (20 atoms, 12 k-points, spin-polarised, light settings): 37 s on 4 vCPUs (AMD EPYC).", "Together these used 35 vCPU-minutes."]}}